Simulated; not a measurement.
{"formula": "LaF3", "space_group": "P6_3/mmc", "property": "orbital make-up of the electronic states", "method": {"name": "r²SCAN, with Löwdin's projections of the states", "program": "our DFT code", "known_error": "In our tests on 61 crystals, our DFT code and VASP agreed within 0.05 eV on a centre and 1 point on a share nine times in ten, but another choice of orbitals often changes a share by 10 to 60% of itself, and typically moves a centre by 0.1 eV, or by 0.3 for an early metal's d and 0.7 for a metal's p."}, "notes": ["Our DFT code projects the states on free atoms' orbitals, made orthogonal by Löwdin's method, and our own script averages over energy, so counts and shares are approximate.", "A shell's centre is the mean energy of the middle 80% of its filled states, over all its element's atoms, and its marks are the means around their 10% and 90% points. Its count includes its share of the bonds, so a formally empty shell has one too.", "What a shell has below the lowest energy that is counted, as in the 2s bands of N, O and F, is left out, so its count can be short.", "Energies are from the valence-band top, and states are counted down to −12 eV. A shell may have gaps between its marks, so its centre is a mean and needn't be a level. Weight in a distant band can pull a mark far out, and the centre too.", "The shares of the highest filled and the lowest empty state are means over any states that are degenerate with them. Those within 0.3 eV can differ, since a flatter band nearby can outweigh that state.", "The rest of the states lies in shells that aren't named, such as most elements' outer s, or in no orbital, as between the atoms. Most metals' empty p shells aren't projected on, so their neighbours' counts and shares take in part of that weight.", "The d shell of La is wide enough to take in part of the neighbours' states, so its weight in the filled states can be too high.", "The f shell of La is empty in the free atom, so its count is mixed in from other states, and its weight in the filled states depends much on the projection.", "r²SCAN puts the empty f levels of La too low, so their share of the lowest empty states can be too high.", "The remaining notes are on the crystal's structure and ground state.", "A real form can lie above another if it is made at high pressure or temperature. DFT can also misrank two forms, as r²SCAN puts rutile above anatase, and hcp Co above bcc.", "The gap of a halide in r²SCAN is typically 25 to 35% too narrow, by our tests."], "caution": "The crystal's structure or ground state is in some doubt; see the notes after the results.", "values": {"filled_shells": {"La 5d": {"electrons_per_atom": 0.9, "centre_eV": -2.45, "lower_mark_eV": -3.2, "upper_mark_eV": -1.1}, "La 4f": {"electrons_per_atom": 0.2, "centre_eV": -1.63, "lower_mark_eV": -2.8, "upper_mark_eV": -0.5}, "F 2p": {"electrons_per_atom": 5.5, "centre_eV": -1.59, "lower_mark_eV": -2.9, "upper_mark_eV": -0.5}}, "shares_within_0.3_eV_of_the_valence_band_top_percent": {"F 2p": 94, "La 4f": 1, "La 5d": 1, "the rest": 4}, "shares_within_0.3_eV_of_the_conduction_band_bottom_percent": {"La 4f": 98, "La 5d": 1, "F 2p": 1}, "shares_of_the_highest_filled_state_percent": {"F 2p": 95, "La 4f": 1, "the rest": 4}, "shares_of_the_lowest_empty_state_percent": {"La 4f": 99, "F 2p": 1}}, "structure": {"cell": {"a": 4.159, "c": 7.341}, "sites": [["La", "2c", "1/3", "2/3", 0.25], ["F", "2b", 0, 0, 0.25], ["F", "4f", "1/3", "2/3", 0.58]], "relaxed_in": "r²SCAN", "starting_structure": "a calculated one from the Materials Project"}, "ground_state": {"method": "r²SCAN", "program": "our DFT code", "energy_above_hull_meV_per_atom": 19, "magnetic_order": "none"}, "notes_on_the_results": {"notes": ["The remaining notes are on the crystal's structure and ground state.", "The crystal lies 19 meV per atom above another structure of this formula, a measured one (COD 9017319) in space group P-3c1."]}, "run_times": {"this_property": ["Our DFT code, r²SCAN single point with density of states (8 atoms, 196 k-points, 1,800-point k-mesh for the density of states): 10 s on 4 vCPUs (AMD EPYC)."]}}